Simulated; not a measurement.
{"formula": "Cu3POSe3", "space_group": "Cm", "property": "point defect", "of": {"defect": "As on Se's site", "site": ["Se", "2a", 0.9981, 0, 0.364]}, "method": {"name": "r²SCAN supercell at one k-point, searched from several starting structures in PBEsol, corrected for its size, and set against HSE06's band edges", "program": "VASP 6.6.1, with our DFT code for the band edges and the permittivity, and pydefect 0.10.1 for the correction", "known_error": "Twenty-four acceptors' levels were 0.26 eV from measured ones on average, and mostly too deep; formation energies were 0.5 eV off for Schottky and Frenkel pairs, nearly all in halides, and a like calculation of neutral oxygen vacancies was 0.8 eV off."}, "notes": ["Charges from +1 to −1 were calculated, in a supercell of 48 atoms whose images lie 9.9 Å apart. There, at one mean-value k-point, away from Γ, VASP relaxed nine defect structures with PBEsol, and then, with r²SCAN, the best at each charge that the defect held. A relaxation stops, often at its first step in the second functional, once it is predicted to gain under 4 meV more in the first or 8 meV in the second, and that gain is counted. One that runs out of steps may have up to 50 meV left. The size correction (after Kumagai and Oba) uses a static permittivity of 9.6 to 15.2 by axis. Of two sites it is on the one that is lowest at a charge of −1, by 0.10 eV in PBEsol. Its other charges were started only there, and on another site its levels may differ.", "Only the nearest neighbours are listed, so longer bonds may be left out.", "The remaining notes are on the crystal's structure and ground state.", "r²SCAN binds monovalent Cu in oxides too weakly against divalent Cu and the metal, by about 0.1 eV for each Cu atom in our test against measurement. So it makes Cu₂O unstable against CuO and Cu, though the real one is stable.", "r²SCAN puts Cu's and Ag's filled d levels too high, so such a compound's gap is typically 0.6 to 1.1 eV too narrow, and can close."], "caution": "Some of these results are doubtful; see the notes after them.", "structure": {"cell": {"a": 8.215, "b": 7.454, "c": 6.353, "beta": 129.07}, "sites": [["Cu", "2a", 0, 0, 0], ["Cu", "4b", 0.1694, 0.282, 0.5932], ["P", "2a", 0.6441, 0, 0.1264], ["O", "2a", 0.5835, 0, 0.31], ["Se", "2a", 0.9981, 0, 0.364], ["Se", "4b", 0.0346, 0.264, 0.8372]], "relaxed_in": "r²SCAN", "starting_structure": "a calculated one from the Open Quantum Materials Database"}, "values": {"host_band_gap_eV": 1.27, "stable_charges": [0, -1], "transition_levels": [{"charges": "0/-1", "above_valence_band_eV": 0.06, "below_conduction_band_eV": 1.21, "kind": "shallow acceptor"}], "formation_energy_with_fermi_level_at_valence_band_top_eV": {"0": 1.12, "-1": 1.18}, "formation_energy_with_fermi_level_in_mid_gap_eV": 0.55, "growth_for_these_energies": {"favours_the_defect": "most", "chemical_potentials_from_elements_at_0_K_eV": {"As": -0.11, "Se": -0.25}, "in_equilibrium_with": ["the phases into which the crystal would decompose, in its place", "solid CuP₂ from the Materials Project", "solid CuSe from our own calculations", "solid Cu₃PSe₄ from the Materials Project", "solid CuAsSe from the Materials Project"]}}, "ground_state": {"method": "r²SCAN", "program": "our DFT code", "energy_above_hull_meV_per_atom": 122, "magnetic_order": "none"}, "notes_on_the_results": {"notes": ["Aligned by the mean electrostatic potential, HSE06's valence-band top lies 0.58 eV below r²SCAN's, and its conduction-band bottom 0.20 eV above r²SCAN's, whose gap is 0.49 eV with the supercell's settings. Unless it is said below, a deep level stays put while those edges move, so its depth changes by that edge's shift.", "The level (0/−1) is shallow: no deeper state of its hole was found by a search that began in PBEsol, and a hydrogen-like model with a calculated band mass of 0.61 free-electron masses binds it by roughly 0.06 eV.", "At a charge of −1, it has 1 P at 2.24 Å and 3 Cu at 2.29 to 2.34 Å, where Se had 1 P at 2.28 Å and 3 Cu at 2.32 to 2.44 Å.", "These energies put the crystal 122 meV per atom above its competing phases of other formulas, so it is taken as level with them, which narrows the chemical potentials' range or fixes them.", "With the Fermi level at the valence-band top, the formation energy is 1.68 eV at a charge of +1. By these runs that charge is never stable, and in a larger cell the defect may not keep it.", "O₂ is taken as no richer than at 1000 K and 1 bar, and all else is at 0 K. With the Fermi level less than 0.09 eV below the conduction-band bottom its energy is below zero, so it would form until it had pushed the Fermi level back. No growth is in equilibrium with so unstable a crystal. Its own atoms' chemical potentials are on average 0.12 eV higher than those that are used, and one element's may be many times that, which would shift the formation energies, but not the levels."]}, "run_times": {"this_property": ["Our DFT code, r²SCAN single point (8 atoms, 60 k-points): 7 s on 4 vCPUs (Intel Xeon 6975P-C).", "Our DFT code, HSE06 single point with band energies (8 atoms, 5×5×5 k-mesh, bands at 2 k-points): 2.2 min on 16 vCPUs (AMD EPYC).", "Our DFT code, r²SCAN single point with band energies (8 atoms, 128 k-points, bands at 4 k-points): 18 s on 4 vCPUs (Intel Xeon 6975P-C).", "Our DFT code, r²SCAN DFPT Γ-point phonons, permittivity and Born charges with their ground state (8 atoms, 252 k-points, further k-points of its own for the field's response): 2.5 min on 16 vCPUs (AMD EPYC).", "pydefect, finite-size charge corrections, 9 runs: 2 to 3 s each on 4 vCPUs (AMD EPYC), summing to 22 s.", "Its runs, timed or not, include those on the perfect crystal, and any on an element, but not those behind its hull of competing phases."]}}